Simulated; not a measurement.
{"formula": "La3Fe4Si4", "space_group": "I-43m", "property": "magnetic ground state among collinear orders", "method": {"name": "r²SCAN", "program": "dft", "known_error": "On metals of V to Ni other than oxides and halides in our tests, it told rightly whether a magnet has a net moment or is an antiferromagnet in 82 of 96, made strong magnets' net moments 14% too large on average, and gave moments to 13 of 22 that have no magnetic order. Its competing phases and elements may have used any of our builds. Put on one zero, their energies agreed within 0.13 meV per atom in nine of ten, but about one magnetic run in fifty ended in another state."}, "notes": ["The moments are spins alone, and a site's is that within a sphere whose radius is about 0.4 of its atom's shortest bond.", "r²SCAN puts the magnetic metals Cr, Fe and Co too low in energy beside many of their compounds, so one that has been made can seem unstable, most of all where that element is among its competing phases.", "Plain r²SCAN's moments in the antiferromagnetic metals that we tested were about right where the measured ones are large, but 1 to 2 μB too high where those are about 2 μB or less. Plain r²SCAN also gives moments, small or large, to many metals that have no magnetic order."], "caution": "Some of these results are doubtful; see the notes after them.", "structure": {"cell": {"a": 7.464}, "sites": [["La", "6b", 0, 0.5, 0.5], ["Fe", "8c", 0.1266, 0.1266, 0.1266], ["Si", "8c", 0.3096, 0.3096, 0.3096]], "relaxed_in": "r²SCAN", "starting_structure": "a calculated one from the Alexandria database"}, "values": {"magnetic_order": "antiferromagnetic", "kind_of_order_is_decided_in_this_method": true, "net_moment_μB_per_formula_unit": 0.0, "site_moments_μB": {"La": [0.04, -0.04], "Fe": [2.39, -2.39]}, "list_of_orders": [{"order": "the ground state's order (spins opposed in none of the Fe–Fe pairs at 2.67 Å and all at 4.55 Å)", "energy_meV_per_magnetic_atom": -169}, {"order": "spins opposed in 2/3 of the Fe–Fe pairs at 2.67 Å and 2/3 at 4.55 Å", "energy_meV_per_magnetic_atom": -152}, {"order": "spins opposed in 2/3 of the Fe–Fe pairs at 2.67 Å and 1/3 at 4.55 Å", "energy_meV_per_magnetic_atom": -137}, {"order": "spins opposed in 2/3 of the Fe–Fe pairs at 2.67 Å and half at 4.55 Å", "energy_meV_per_magnetic_atom": -125}, {"order": "parallel spins", "energy_meV_per_magnetic_atom": 0}]}, "ground_state": {"method": "r²SCAN", "program": "dft", "energy_above_hull_meV_per_atom": 109}, "notes_on_the_results": {"notes": ["By their coarse meshes of k-points, the list's energies can be several meV off.", "Spins are parallel out to 2.67 Å, and opposed in all of the Fe–Fe pairs at 4.55 Å and in none at 5.89 Å. The spins form (100) layers 1.9 Å apart, two up and two down.", "This is the lowest state found from 19 collinear starts. The list's distances and energies, per Fe, are from rougher runs with fewer k-points, on one structure close to the final one. With the two compared states relaxed and with the full k-points, this state lies 144 meV per Fe below parallel spins. The list leaves out further states, from −119 up."]}}